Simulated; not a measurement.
{"formula": "BaTi4O9", "space_group": "Pmmn", "property": "point defect", "of": {"defect": "Yb on Ba's site"}, "method": {"name": "r²SCAN supercell at one k-point, searched from several starting structures in PBEsol, corrected for its size, and set against HSE06's band edges", "program": "VASP 6.6.1, with our DFT code for the band edges and the permittivity, and pydefect 0.10.1 for the correction", "known_error": "Levels of a 4f shell weren't checked against measurement, but in r²SCAN Eu's lay 1.1 and 2.9 eV nearer the valence band, in two crystals, than an empirical model of spectra puts them; formation energies were 0.5 eV off for Schottky and Frenkel pairs, nearly all in halides, and a like calculation of neutral oxygen vacancies was 0.8 eV off."}, "notes": ["Charges from +4 to −2 were calculated, in a supercell of 112 atoms whose images lie 9.9 Å apart. There, at one mean-value k-point, away from Γ, VASP relaxed 44 defect structures with PBEsol, and then, with r²SCAN, the best at each charge that the defect held. A relaxation stops, often at its first step in the second functional, once it is predicted to gain under 4 meV more in the first or 8 meV in the second, and that gain is counted. One that runs out of steps may have up to 50 meV left. The size correction (after Kumagai and Oba) uses a static permittivity of 37 to 57 by axis.", "The remaining notes are on the crystal's structure and ground state.", "In a wide-gap oxide of Ti, V, Nb, Ta, Mo or W, the gap in r²SCAN is typically 0 to 15% below the measured edge of absorption, by our tests."], "caution": "Some of these results are doubtful; see the notes after them.", "values": {"stable_charges": null, "transition_levels": null, "formation_energy_with_fermi_level_at_valence_band_top_eV": null, "formation_energy_with_fermi_level_in_mid_gap_eV": null}, "structure": {"origin_choice": 2, "cell": {"a": 3.786, "b": 14.571, "c": 6.323}, "sites": [["Ba", "2a", 0.25, 0.25, 0.2118], ["Ti", "4e", 0.25, 0.538, 0.695], ["Ti", "4e", 0.25, 0.6284, 0.248], ["O", "2b", 0.25, 0.75, 0.1604], ["O", "4e", 0.25, 0.0104, 0.3485], ["O", "4e", 0.25, 0.0994, 0.7593], ["O", "4e", 0.25, 0.5956, 0.938], ["O", "4e", 0.25, 0.6511, 0.5431]], "relaxed_in": "r²SCAN", "starting_structure": "a calculated one from the Materials Project"}, "ground_state": {"method": "r²SCAN", "program": "our DFT code", "energy_above_hull_meV_per_atom": 9, "magnetic_order": "none"}, "notes_on_the_results": {"notes": ["The band edges are HSE06's, by our DFT code, 4.4 eV apart. Aligned by the mean electrostatic potential, HSE06's valence-band top lies 0.67 eV below r²SCAN's, and its conduction-band bottom 0.55 eV above r²SCAN's, whose gap is 3.21 eV with the supercell's settings. Unless it is said below, a deep level stays put while those edges move, so its depth changes by that edge's shift.", "The defect's levels aren't settled, since at a charge of +2, +1 and −2 a run didn't finish or didn't settle.", "The study goes on without counting those runs of the defect, so none of the numbers below is settled. That leaves no calculated state at a charge of −2, though one there may be stable. It may lie far lower, so any formation energy below may be far too high, and any charge beyond those that were calculated is a guess. As the Fermi level rises through the gap, the defect's charge goes from +4 to +3, then +1, then 0. (+4/+3) lies 0.06 eV above the valence-band top and 4.38 eV below the conduction-band bottom. (+3/+1) lies 0.95 eV above the valence-band top and 3.48 eV below the conduction-band bottom. It takes more than one electron at once (negative U), and there the charge +2 lies 0.33 eV higher. (+1/0) lies 2.96 eV above the valence-band top and 1.48 eV below the conduction-band bottom.", "At a charge of 0, it has 8 O at 2.37 to 2.57 Å, where Ba had 10 O at 2.84 to 3.09 Å (of which 6 O are now 4.31 to 4.84 Å away), and lies 2.1 Å off the site. At a charge of +1, with one unpaired electron and 92% of the atoms' spin on one Yb, it has 8 O at 2.28 to 2.61 Å, where Ba had 10 O at 2.84 to 3.09 Å (of which 6 O are now 4.29 to 4.79 Å away), and lies 2.0 Å off the site. At a charge of +3, with one unpaired electron and 91% of the atoms' spin on one Yb, it has 8 O at 2.24 to 2.59 Å, where Ba had 10 O at 2.84 to 3.09 Å (of which 6 O are now 3.52 to 4.77 Å away), and lies 2.0 Å off the site, and 2 O atoms have moved 0.6 to 0.7 Å towards the defect's site, and two O have formed a bond of 1.48 Å. At a charge of +4, it has 9 O at 2.22 to 3.25 Å, where Ba had 10 O at 2.84 to 3.09 Å (of which 5 O are now 4.23 to 4.79 Å away), and lies 2.0 Å off the site, and one O atom has moved 1.0 Å towards the defect's site, and two O have formed a bond of 1.44 Å.", "Formation energy, not settled: −0.51 eV with the Fermi level in mid-gap (−4.69 eV at the valence-band top and 0.23 eV at the conduction-band bottom), under the conditions of growth that favour the defect most, with chemical potentials, counted from the elements at 0 K, of −3.69 eV for Yb and −3.55 eV for Ba, in equilibrium with solid Ba₂Ti₉O₂₀ from the Materials Project, solid Ba₄Ti₁₃O₃₀ from the Materials Project and solid YbTiO₃ from the Materials Project. Where the energy is below zero, the defect would form until it had moved the Fermi level. These energies put the crystal 9 meV per atom above its competing phases of other formulas, which is within the functional's error, so it is taken as level with them, which narrows the chemical potentials' range or fixes them.", "At a charge of 0 the defect can capture a hole from the valence-band top, which frees 2.96 eV. Its luminescence isn't settled, since its levels aren't, so these numbers are only for information. The atoms then move, by 1.4 amu^½ Å in mass-weighted distance, and give 0.58 eV to phonons, so the emission peaks at 2.37 eV. Of that relaxation, 0.24 eV is the correction for the cell's size, mostly for the ions' polarisation beyond it. The motion and its forces are only those within the cell. By the forces that set off that motion, the phonons' mean energy is 70 meV, and so the Huang–Rhys factor is 8.3. That makes the band 0.48 eV wide at half its height in the cold, and 0.51 eV at 300 K. The two states' parabolas cross 2.4 eV up, which is the classical barrier to capture without light. Any error in HSE06's gap passes into these energies.", "At a charge of +4, +2, +1 and −2 at least one starting structure didn't settle, or rearranged the whole cell, and is left out. Where Yb has a partly filled d or f shell, its levels are less sure, since r²SCAN misplaces such a shell. Spin–orbit coupling is left out, though it is strong in the f shell of Yb. That near the valence-band top, and at so high a charge, (+4/+3) may not lie in the gap at all, given the error of the correction for the cell's size.", "At a charge of 0, +1, +3 and +4 it has moved so far that it is really an interstitial beside a vacancy. An electron that might trap itself beside it wasn't sought. Only the nearest neighbours are listed, so longer bonds may be left out."]}, "run_times": {"this_property": ["Our DFT code, r²SCAN single point (28 atoms, 24 k-points): 21 s on 4 vCPUs (AMD EPYC).", "Our DFT code, HSE06 single point with band energies (28 atoms, 18 k-points, bands at 8 k-points): 3.5 min on 16 vCPUs (AMD EPYC).", "Our DFT code, r²SCAN single point with band energies (28 atoms, 64 k-points, bands at 4 k-points): 36 s on 4 vCPUs (AMD EPYC).", "Our DFT code, r²SCAN DFPT Γ-point phonons, permittivity and Born charges with their ground state (28 atoms, 24 k-points, further k-points of its own for the field's response): 1.8 min on 16 vCPUs (Intel Xeon).", "pydefect, finite-size charge corrections, 39 runs: 2 to 4 s each on 4 vCPUs, summing to 1.7 min.", "Its runs, timed or not, include those on the perfect crystal, and any on an element, but not those behind its hull of competing phases."]}}